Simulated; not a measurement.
{"fragment": "AlH(hfac)", "formula": "AlC5H2O2F6", "abbreviations": {"hfac": "hexafluoroacetylacetonate, C5HO2F6"}, "face": "Ir(111)", "about": "Part of a network of reactions for the thermal atomic layer deposition of Ir on itself. The slab was cut from the crystal at rev-vdW-DF2's lattice (a = 3.859 Å), and is 11.1 Å thick, with its lowest 67% of atoms held. In rev-vdW-DF2's tests of this slab with Cl, CO and an adatom, a finer k-mesh than the energies' moved an energy of adsorption by up to 0.02 eV (1.0%), a wider cell (where the site was the same) by 0.05 eV (2.3%), and more held layers by 0.06 eV (2.9%), where the percentages are of those energies' mean size.", "method": "Plane-wave PAW DFT. rev-vdW-DF2 made the structures and vibrations, from starts that learned potentials proposed, and r²SCAN+rVV10, optB88-vdW and RPBE are single points on those structures. optB88-vdW is close kin to rev-vdW-DF2, so their agreement shows little, and RPBE has no dispersion, so it binds large fragments too weakly. A star marks what is adsorbed. Each fragment is alone in its cell on a clean face, where a film that grows is crowded and rough. Energies are electronic, with no zero-point energy unless they say so. The slab is Ir150, with its lowest 100 atoms held, in a cell of 1.61 nm² by 30 Å, with a dipole correction. Its k-mesh is 2×2 shifted for structures and 3×3 shifted for energies, which are extrapolated from a Gaussian smearing of 0.2 eV. Each energy had a search for lower electronic states. rev-vdW-DF2's also tested for a magnet, and the other methods have spin only where it found one. Free molecules and solids were relaxed in rev-vdW-DF2 too, in cells and meshes of their own, and each method has one cutoff for them and the slab. Atoms count as bonded within 1.22 times the sum of their covalent radii plus 0.1 Å, and hollows of different stacking aren't told apart. Wavenumbers are with the slab held still, so by the reduced mass the stretch of a bond to one of its atoms is too low, by up to about half where that atom is much the lighter.", "search": "The learned potential PET-MAD relaxed 112 starts, which were made by docking it at random sites. It then tried 96 changes to the lowest. Another learned potential relaxed 144 more starts. DFT relaxed 4 of the proposed structures.", "known_errors": ["Against 9 binding energies of H, O and small molecules on Ru, Rh and Ir, derived from measurements, the mean absolute error was 0.33 eV (29% of the mean size) in rev-vdW-DF2, 0.49 (43%) in r²SCAN+rVV10, 0.33 (29%) in optB88-vdW and 0.29 (25%) in RPBE. In rev-vdW-DF2, all of them were too strong. RPBE's error is mostly that of NH₃ and two alkanes, which it binds too weakly or not at all. In rev-vdW-DF2, 7 differences between them of over 0.2 eV (0.61 on average) were 25% off, and 100% had the right sign. So rev-vdW-DF2 missed our pass mark (0.2 eV and 25%, with differences under 50% off and 85% right in sign). Trends between faces are barely tested. No measured case had a halogen, a precursor or a large ligand, or was on Mo or a compound.", "In all 26 whole reactions that were checked against tabulated enthalpies (of metal halides, carbonyls and RuO₄), all four methods put the way from the gaseous precursor to the film too far uphill, by a mean 1.6 to 1.9 eV a molecule (47% to 57% of the mean size). Their spread doesn't show this error, and how it's shared among the steps is unknown.", "A random 75 early fragments were searched again, about three times as hard and from another seed. In rev-vdW-DF2 that found a state over 0.1 eV lower (3% of a mean formation energy) in 6 of them, by at most 0.8 eV. The larger ones among them had had about 50 to 65 starts on PET-MAD, where later ones have 112."], "first_starts_that_became_something_else_on_PET-MAD": {"Al(hfac)* + H*": 70, "AlH(CF2C(O)CHC(CF3)O)F*": 5, "Al(CF2C(O)CHC(CF3)O)F* + H*": 2, "Al(CF3C(O)CC(CF3)O)* + 2 H*": 1, "others": 3}, "formation_energy_eV": {"reaction": "Al(solid) + 2 H2O(g) + 5 CH4(g) + 6 HF(g) → AlH(hfac)* + 14 H2(g)", "rev-vdW-DF2": 5.45, "r²SCAN+rVV10": 5.47, "optB88-vdW": 5.07, "RPBE": 9.2, "range": "4.13 eV, 66% of their mean size (0.40 eV without RPBE)", "signs": "agree"}, "in_rev-vdW-DF2": {"bonded": "Al to 3 Ir; H to 1 Ir; C to 1 Ir (×2); O to 1 Ir", "bonds_to_the_slab_Å": {"Al1–Ir(s)": [2.44, 2.55, 2.56], "H2–Ir(s)": [1.64], "C5–Ir(s)": [2.26], "C7–Ir(s)": [2.16], "O8–Ir(s)": [2.13]}, "own_bonds_Å": {"Al1–O3": 1.82, "O3–C4": 1.3, "C4–C5": 1.42, "C5–C7": 1.51, "Al1–O8": 1.87, "C7–O8": 1.45, "C7–C9": 1.54, "C9–F10": 1.35, "C9–F11": 1.37, "C9–F12": 1.35, "C4–C13": 1.54, "C13–F14": 1.35, "C13–F15": 1.35, "C13–F16": 1.35}, "bader_charge_e": 0.54, "bader_charges_e": {"Al1": 2.28, "O3": -1.27, "C4": 0.74, "C5": -0.09, "C7": 0.38, "O8": -1.15, "C9": 1.75, "F10": -0.64, "F11": -0.62, "F12": -0.64, "C13": 1.78, "F14": -0.64, "F15": -0.63, "F16": -0.61}, "work_function_eV": {"clean": 5.75, "with_it": 5.59}, "d_band_centre_of_the_bonded_atoms_when_clean_eV": -2.13, "largest_move_of_a_slab_atom_Å": 0.25, "wavenumbers_cm-1": "43 49 52 63 64 72 110 133 155 189 221 250 270 278 292 330 353 371 387 392 422 439 489 506 518 538 594 598 632 671 697 739 779 846 884 953 1012 1057 1084 1094 1120 1132 1180 1218 1378 1415 1896 3042", "poses_and_their_eV_above_it_on_the_structures_mesh": [["Al to 3 Ir; H to 1 Ir", 0.0], ["Al to 3 Ir; H to 1 Ir; C to 1 Ir (×2); O to 1 Ir", 0.0], ["Al to 3 Ir; H to 1 Ir; C to 1 Ir (×3); O to 1 Ir", 0.4]], "structure_Å": "Al1 0.00 0.00 1.94; H2 -0.12 2.12 1.88; O3 0.68 -1.14 3.19; C4 0.40 -2.39 2.97; C5 -0.72 -2.93 2.27; H6 -0.88 -3.99 2.48; C7 -2.00 -2.15 2.10; O8 -1.71 -0.73 2.05; C9 -2.97 -2.36 3.27; F10 -3.29 -3.66 3.41; F11 -2.38 -1.96 4.44; F12 -4.10 -1.64 3.14; C13 1.41 -3.34 3.64; F14 1.21 -4.63 3.31; F15 2.68 -3.01 3.32; F16 1.28 -3.23 4.98; Ir(s) -1.52 -0.45 -0.06; Ir(s) 1.39 -0.48 -0.01; Ir(s) -0.06 1.93 0.25; Ir(s) 0.00 -2.88 0.14; Ir(s) -2.76 -2.78 0.17"}, "doubts": ["Some of these results are doubtful; see the notes after them."], "notes_on_the_results": {"doubts": ["It is 0.40 eV higher in rev-vdW-DF2 in the lowest pose found with no bond past the usual limit.", "In DFT 1 of its 4 starts didn't stay whole, and the lowest of those became Al(hfac)* + H*, so this minimum may be a high and short-lived one, whose energy is no guide to how strongly the face binds it."]}, "run_times": ["a search for a fragment's poses with the learned potential PET-MAD (166 atoms): 1,625 s on 16 vCPUs (AMD EPYC).", "relaxations with a learned potential, and not DFT (166 atoms): 17 s on one shared H100.", "rev-vdW-DF2 relaxation of a slab, 5 runs (150 to 166 atoms): 177 to 2,501 s each on 16 vCPUs (AMD EPYC, Intel Xeon).", "a run of the DFT code that needed more memory, 3 runs (150 to 166 atoms): 260 to 317 s each on 16 vCPUs (AMD EPYC).", "rev-vdW-DF2 single point on a slab, with a search for lower electronic states, 3 runs (150 to 166 atoms): 773 to 1,519 s each on 32 vCPUs (AMD EPYC, Intel Xeon).", "r²SCAN+rVV10 single point on a slab, with a search for lower electronic states, 2 runs (150 to 166 atoms): 475 to 3,219 s each on 16 vCPUs (AMD EPYC, Intel Xeon).", "optB88-vdW single point on a slab, with a search for lower electronic states, 2 runs (150 to 166 atoms): 189 to 296 s each on 16 vCPUs (AMD EPYC).", "RPBE single point on a slab, with a search for lower electronic states, 2 runs (150 to 166 atoms): 123 to 599 s each on 16 vCPUs (AMD EPYC, Intel Xeon).", "rev-vdW-DF2 single point on a slab, with a search for lower electronic states (150 atoms): 111 s on 16 vCPUs (AMD EPYC).", "rev-vdW-DF2 force constants of an adsorbate by finite differences in the DFT code, 3 runs (166 atoms): 1,453 to 2,330 s each on 16 vCPUs (AMD EPYC)."]}